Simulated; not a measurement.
{"formula": "Si3N4", "space_group": "P31c", "property": "point defect", "of": {"defect": "interstitial P"}, "method": {"name": "DD-RSH-CAM supercell at one k-point, with the atoms relaxed from where r²SCAN left them after a search in PBEsol, and corrected for its size, with r²SCAN's changes of energy in a larger supercell of 168 atoms", "program": "VASP 6.6.1, with our DFT code for the band gap and the permittivities, and pydefect 0.10.1 for the correction", "known_error": "This sort of defect wasn't checked systematically, but donors' levels deeper than 0.1 eV were 0.4 eV from measured ones on average, and anion vacancies' 0.2 eV; those tests had no larger supercell and no relaxation in the hybrid. This method failed a later check on impurities of many sorts, though it would have passed without the cases in Ge. It missed 6 of 24 measured levels, and we allowed at most a fifth. With each missed one put at a band edge, it was off by 19% of the gap on average, and a guess of mid-gap by 28%. That leaves out 82 more, which it hadn't settled or hadn't been run for. Of the 17 in hosts other than Ge it missed 3, and was off by 14%, against that guess's 25%."}, "notes": ["Charges from +3 to −3 were calculated, in a supercell of 84 atoms whose images lie 9.6 Å apart. There, at one mean-value k-point, away from Γ, VASP relaxed 42 defect structures with PBEsol, and then, with r²SCAN, the best at each charge that the defect held. A relaxation stops, often at its first step in the second functional, once it is predicted to gain under 4 meV more in the first or 8 meV in the second, and that gain is counted. One that runs out of steps may have up to 50 meV left. The size correction (after Kumagai and Oba) uses a static permittivity of 7.6 to 7.8 by axis.", "The search stops at a charge of +3, though the defect has more electrons to lose. So a level may be missing where the Fermi level is low.", "Each charge's spin was chosen at a k-point that splits degenerate levels, and in PBEsol unless another came close there, so a higher one may be the true one. Only its likeliest places were calculated, so a lower one may have been missed. Only the nearest neighbours are listed, so longer bonds may be left out.", "The remaining notes are on the crystal's structure and ground state.", "The gap in r²SCAN is typically 20 to 30% too narrow, by our tests."], "caution": "Some of these results are doubtful; see the notes after them.", "structure": {"cell": {"a": 7.752, "c": 5.62}, "sites": [["Si", "6c", 0.082, 0.5125, 0], ["Si", "6c", 0.0863, 0.8329, 0.2921], ["N", "2a", 0, 0, 0.2927], ["N", "2b", "1/3", "2/3", 0.9444], ["N", "6c", 0.0034, 0.6852, 0.0386], ["N", "6c", 0.0455, 0.3902, 0.2727]], "relaxed_in": "r²SCAN", "starting_structure": "a calculated one from the Materials Project"}, "values": {"host_band_gap_eV": 7.29, "stable_charges": [3, 2, 1, 0, -1, -3], "further_charges_may_be_stable": true, "transition_levels": [{"charges": "+3/+2", "above_valence_band_eV": 1.43, "below_conduction_band_eV": 5.87}, {"charges": "+2/+1", "above_valence_band_eV": 2.57, "below_conduction_band_eV": 4.73}, {"charges": "+1/0", "above_valence_band_eV": 3.15, "below_conduction_band_eV": 4.14}, {"charges": "0/-1", "above_valence_band_eV": 4.16, "below_conduction_band_eV": 3.13}, {"charges": "-1/-3", "above_valence_band_eV": 5.63, "below_conduction_band_eV": 1.66}], "capture_of_a_carrier": {"charge_before": 1, "captures": "electron", "zero_phonon_line_eV": 4.14, "relaxation_energy_eV": 2.04, "mean_phonon_energy_meV": 58, "huang_rhys_factor": 35.3, "classical_barrier_to_nonradiative_capture_eV": 0.54, "emission_peak_if_radiative_eV": 2.1, "emission_width_at_300_K_eV": 0.9}}, "ground_state": {"method": "r²SCAN", "program": "our DFT code", "energy_above_hull_meV_per_atom": 0, "magnetic_order": "none"}, "notes_on_the_results": {"notes": ["VASP then relaxed the perfect cell and seven of the defect's structures in DD-RSH-CAM, on the same lattice. The perfect cell's atoms moved by up to 0.02 Å, which gained 0.03 eV, and the defect's structures were given the same moves beforehand. The valence-band top is the perfect cell's highest level, moved by r²SCAN's step from its k-point to the true top. The gap of 7.29 eV is DD-RSH-CAM's by our DFT code on r²SCAN's structure, plus the 0.02 eV by which relaxing widened it at the cell's k-point. DD-RSH-CAM's share of exact exchange falls from 100% at short range to 25% at long range, which is the inverse of the crystal's electronic permittivity, and is half way between at 0.3 Å.", "With r²SCAN, VASP also relaxed the states that are stable or nearly so in a larger supercell, of 168 atoms whose images lie 13.4 Å apart, and corrected them likewise. That changed their energies by +0.05 eV at +3, +0.01 eV at +2, −0.02 eV at +1, +0.01 eV at 0, +0.08 eV at −1, +0.08 eV at −2 and +0.09 eV at −3. DD-RSH-CAM wasn't run in that cell, and its energies at those charges are given the same changes.", "As the Fermi level rises through the gap, the defect's charge goes from +3 to +2, then +1, then 0, then −1, then −3. (+3/+2) lies 1.43 eV above the valence-band top and 5.87 eV below the conduction-band bottom. (+2/+1) lies 2.57 eV above the valence-band top and 4.73 eV below the conduction-band bottom. (+1/0) lies 3.15 eV above the valence-band top and 4.14 eV below the conduction-band bottom. (0/−1) lies 4.16 eV above the valence-band top and 3.13 eV below the conduction-band bottom. (−1/−3) lies 5.63 eV above the valence-band top and 1.66 eV below the conduction-band bottom. It takes more than one electron at once (negative U), and there the charge −2 lies 0.10 eV higher.", "Counting from the valence-band top, the study from r²SCAN's energies, in HSE06's gap of 6.1 eV, has (+3/+2) at 0.66 eV; (+2/+1) at 1.98 eV; (+1/0) at 2.53 eV; (0/−1) at 3.51 eV; (−1/−3) at 4.92 eV. That puts (+3/+2) 5.48 eV, (+2/+1) 4.16 eV, (+1/0) 3.61 eV, (0/−1) 2.63 eV and (−1/−3) 1.21 eV below HSE06's conduction-band bottom.", "At a charge of −3, it has 3 Si at 2.17 to 2.45 Å and 2 N at 2.64 Å, and one N atom has moved 0.7 Å away from it. At a charge of −1, it has 1 N at 1.87 Å. At a charge of 0, with one unpaired electron and 68% of the atoms' spin on one P, it has 1 N at 1.83 Å. At a charge of +1, it has 2 N at 1.83 to 2.05 Å. At a charge of +2, with one unpaired electron and 67% of the atoms' spin on one P, it has 2 N at 1.77 to 1.97 Å.", "The defect's own relaxation in DD-RSH-CAM gained 0.10 eV at +3, 0.04 eV at +2, 0.03 eV at +1, 0.02 eV at 0, 0.02 eV at −1, 0.02 eV at −2 and 0.02 eV at −3.", "At a charge of +1 the defect can capture an electron from the conduction-band bottom, which frees 4.14 eV. The atoms then move, by 2.8 amu^½ Å in mass-weighted distance, and give 2.04 eV to phonons, so the emission peaks at 2.10 eV. Of that relaxation, 0.23 eV is the correction for the cell's size, mostly for the ions' polarisation beyond it. The motion and its forces are only those within the cell. By the forces that set off that motion, the phonons' mean energy is 58 meV, and so the Huang–Rhys factor is 35. That makes the band 0.81 eV wide at half its height in the cold, and 0.90 eV at 300 K. The two states' parabolas cross 0.54 eV up, which is the classical barrier to capture without light. Any error in DD-RSH-CAM's gap passes into these energies. Stiff modes rule the phonons' mean energy, so the Huang–Rhys factor is a lower bound. This hybrid's light wasn't checked against measurement.", "Another form of this crystal is 3 meV per atom lower, so this one may be unstable to a distortion that this supercell can't hold.", "The functionals r²SCAN, HSE06 and DD-RSH-CAM agree that this defect can turn positive (a donor level) or negative (an acceptor level), and that it is stable at a charge of +3, +2, +1, 0, −1 and −3. A level counts here however deep it is, and needn't dope the crystal. Further charges may be stable in each. Of the levels that can be compared, (+3/+2) differs most: r²SCAN, HSE06 and DD-RSH-CAM put it 11%, 12% and 20% of the way up their gaps, and differ by 9% of the gap. These results aren't independent: each hybrid starts from r²SCAN's structures and spins and tries no other charge, and r²SCAN takes HSE06's band edges.", "Across a series of dopants between the atoms in this crystal, r²SCAN, HSE06 and DD-RSH-CAM agree on the trend of the levels that all three give as values. Among 6 dopants, 23 pairs of those levels have the same charges and lie at least 5% of the gap apart in some functional, and all three put 23 of these pairs in the same order. That leaves out any level that one of them doesn't settle, on which they may agree less. On whether a dopant can turn positive, negative, both or neither anywhere in the gap, they agree for 6 of the 6 whose stable charges all three give."]}, "run_times": {"this_property": ["Our DFT code, r²SCAN DFPT permittivity and Born charges with their ground state (28 atoms, 36 k-points, further k-points of its own for the field's response): 18 s on 16 vCPUs (AMD EPYC).", "Our DFT code, RPA@r²SCAN dielectric matrix at one q-point with its ground state (28 atoms, 2 k-points, 1,220 empty bands, 150 eV screening cutoff): 26 s on 16 vCPUs (AMD EPYC).", "Our DFT code, DD-RSH-CAM single point (28 atoms, 24 k-points): 44 s on 16 vCPUs (AMD EPYC).", "Our DFT code, DD-RSH-CAM's screened stand-in single point with band energies (28 atoms, 24 k-points, bands at 1 k-point): 56 s on 16 vCPUs (AMD EPYC).", "Our DFT code, r²SCAN single point (28 atoms, 36 k-points): 8 s on 4 vCPUs (AMD EPYC).", "Our DFT code, HSE06 single point with band energies (28 atoms, 24 k-points, bands at 1 k-point): 51 s on 16 vCPUs (AMD EPYC).", "Our DFT code, r²SCAN single point with band energies (28 atoms, 80 k-points, bands at 4 k-points): 10 s on 4 vCPUs (AMD EPYC).", "Our DFT code, r²SCAN DFPT Γ-point phonons, permittivity and Born charges with their ground state (28 atoms, 36 k-points, further k-points of its own for the field's response): 52 s on 16 vCPUs (AMD EPYC).", "pydefect, finite-size charge corrections, 59 runs: 2 to 4 s each on 4 vCPUs, summing to 2.2 min.", "Its runs, timed or not, include those on the perfect crystal, and the semilocal search for the defect's structures."]}}